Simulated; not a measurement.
{"formula": "MgTe", "space_group": "P4/nmm", "property": "refractive index and optical absorption", "method": {"name": "r²SCAN+rVV10 by independent particles, moved to HSE06's gap, without excitons, local fields, phonons or spin–orbit coupling", "program": "dft", "known_error": "In our tests on 54 crystals with direct gaps over 1.2 eV, it missed the refractive index measured below the gap by 3% on average, while Abbe numbers were about a quarter too high, and absorption near the edge was often only half the measured."}, "notes": ["Local fields would lower the index and the absorption most for light polarised perpendicular to its layers. In our tests on four layered semiconductors, that index less the one within the layers was 0.2 to 0.6 too high, so a large birefringence may be half the real one, and a small one many times too small or of the wrong sign. If p, d or f levels of Te form a band edge, spin–orbit coupling mixes them, which can brighten a weak or forbidden transition, though not one that parity forbids, and can shrink the spread between polarisations.", "The onsets share the error of HSE06's gap. In our tests on 150 semiconductors to which it gave 1 to 4 eV, HSE06 missed the measured gap by 0.3 eV on average, and was up to about 1 eV too narrow in ionic ones.", "The remaining notes are on the crystal's structure and ground state.", "The gap in r²SCAN+rVV10 is typically 20 to 30% too narrow, by our tests.", "With spin–orbit coupling a gap in r²SCAN+rVV10 is usually too narrow, so it needn't be nearer the real one than the gap without."], "caution": "Some of these results are doubtful; see the notes after them.", "values": {"refractive_index_at_long_wavelengths": 2.42, "electronic_permittivity": 5.84, "refractive_index_at_589_nm": 2.58, "refractive_index_at_589_nm_by_polarisation": {"across c": 2.6, "along c": 2.55}, "birefringence_at_long_wavelengths": 0.051, "birefringence_at_589_nm": 0.051, "abbe_number": null, "onset_of_direct_absorption_at_1_per_μm_eV": 3.22, "onset_above_band_gap_eV": 0.63, "onset_of_direct_absorption_at_10_per_μm_eV": 3.72, "direct_absorption_at_589_nm_per_μm": 0, "efficiency_of_an_ideal_solar_cell_0.5_μm_thick_by_direct_absorption_percent": 2.7}, "structure": {"origin_choice": 2, "cell": {"a": 4.774, "c": 5.514}, "sites": [["Mg", "2a", 0.75, 0.25, 0], ["Te", "2c", 0.25, 0.25, 0.2755]], "relaxed_in": "r²SCAN+rVV10", "starting_structure": "a calculated one from the Alexandria database"}, "ground_state": {"method": "r²SCAN+rVV10", "program": "dft", "energy_above_hull_meV_per_atom": 96, "magnetic_order": "none"}, "notes_on_the_results": {"notes": ["Every transition is moved up by 0.24 eV, which makes the least direct gap 2.58 eV, as in HSE06. That is also its band gap.", "The transition across r²SCAN+rVV10's least direct gap, at Γ, is forbidden or nearly so: its Kane energy 2|p|²/m is under 0.01 eV. The first transition at that point whose mean Kane energy is 1 eV or more lies 0.52 eV higher.", "Direct absorption that is under 1 per μm, but can still matter in a thick piece, begins at the least direct gap of 2.58 eV.", "Some polarisation reaches 1 per μm at 3.12 eV, and at 3.47 eV all of them do, a spread of 0.35 eV. By axis, it is first reached at 3.47 eV across c and 3.12 eV along c.", "Up to 10 eV, the mean ε₂, smoothed by 0.1 eV, has a peak of 19 at 5.1 eV.", "The mean index rises by 0.1399 from 656 to 486 nm, for an Abbe number of 11.3, which doesn't count, since the crystal absorbs at or near those wavelengths.", "Sunlight (AM1.5G) offers 5.2 mA/cm² above the band gap of 2.58 eV, of which a film 500 nm thick on a mirror, with no reflection at its front, absorbs 1.3. With only the radiative loss of a perfect absorber with that gap, a film's efficiency would be 2.7%.", "Spin–orbit coupling, which is left out, narrows the least direct gap by 0.20 eV, and may move the onsets by as much.", "The remaining notes are on the crystal's structure and ground state.", "The crystal lies 96 meV per atom above another structure of this formula, a measured one (COD 1538744) in space group P6_3mc."]}, "run_times": {"this_property": ["HSE06 single point with band energies (4 atoms, 64 k-points, bands at 1 k-point): 6 s on 16 vCPUs (AMD EPYC).", "r²SCAN+rVV10 single point with independent-particle optics (4 atoms, 128 k-points, 49 bands, k·p interpolation between the k-points): 53 s on 4 vCPUs (Intel Xeon).", "r²SCAN+rVV10 single point with independent-particle optics (4 atoms, 128 k-points, 1 k-point for the optics, 9 empty bands): 17 s on 4 vCPUs (Intel Xeon).", "Together these used 6.3 vCPU-minutes."]}}